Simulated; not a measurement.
{"formula": "Tl3IBr2", "space_group": "Immm", "property": "band gap", "method": {"name": "HSE06, without phonons or spin–orbit coupling, but for the values that name the coupling", "program": "dft", "known_error": "In our tests on ten halides of Tl or Pb, HSE06 without spin–orbit coupling missed the measured gap by 0.3 eV on average, either way."}, "notes": ["The change that spin–orbit coupling makes to the gap is from HSE06 made self-consistent with it.", "In our tests on five halides of Tl or Pb, HSE06's gap with the coupling was 0.4 to 1.0 eV narrower than the measured one.", "Coordinates of k are in the reciprocal axes of the conventional cell."], "caution": "The crystal's structure or ground state is in some doubt; see the notes after the results.", "values": {"band_gap_eV": 2.56, "gap_type": "direct", "valence_top_at": "zone-boundary point k = (0.5, 0.5, 0)", "conduction_bottom_at": "zone-boundary point k = (0.5, 0.5, 0)", "least_direct_gap_eV": 2.56, "band_gap_with_spin_orbit_eV": 2.27, "least_direct_gap_with_spin_orbit_eV": 2.27}, "structure": {"cell": {"a": 4.763, "b": 6.744, "c": 14.189}, "sites": [["Tl", "2a", 0, 0, 0], ["Tl", "4i", 0, 0, 0.3217], ["I", "2d", 0.5, 0, 0.5], ["Br", "4j", 0.5, 0, 0.1627]], "relaxed_in": "r²SCAN+rVV10", "starting_structure": "a calculated one from the Alexandria database"}, "ground_state": {"method": "r²SCAN+rVV10", "program": "dft", "energy_above_hull_meV_per_atom": 36, "band_gap_eV": 2.17, "band_gap_with_spin_orbit_eV": 1.9, "magnetic_order": "none"}, "notes_on_the_results": {"notes": ["The conduction bands are as low at the zone-boundary point k = (0, 0.5, 0.5), to within 0.01 eV.", "The remaining notes are on the crystal's structure and ground state.", "Another structure of this formula, one built by analogy with a form of K₃IBr₂, in space group P-3m1, lies 6 meV per atom below the crystal."]}, "run_times": {"this_property": ["HSE06 single point with band energies, 2 runs (6 atoms): 7 s (16 k-points, bands at 1 k-point) and 25 s (48 k-points, bands at 4 k-points) on 16 vCPUs (Intel Xeon).", "HSE06+SOC single point with band energies (6 atoms, 16 k-points, bands at 1 k-point): 67 s on 16 vCPUs (Intel Xeon).", "Together these used 26 vCPU-minutes."]}}